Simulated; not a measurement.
{"formula": "Ca2Y2Au3", "space_group": "R-3m", "property": "orbital make-up of the electronic states", "method": {"name": "r²SCAN, with Löwdin's projections of the states", "program": "our DFT code", "known_error": "In our tests on 61 crystals, our DFT code and VASP agreed within 0.05 eV on a centre and 1 point on a share nine times in ten, but another choice of orbitals often changes a share by 10 to 60% of itself, and typically moves a centre by 0.1 eV, or by 0.3 for an early metal's d and 0.7 for a metal's p."}, "notes": ["Our DFT code projects the states on free atoms' orbitals, made orthogonal by Löwdin's method, and our own script averages over energy, so counts and shares are approximate.", "A shell's centre is the mean energy of the middle 80% of its filled states, over all its element's atoms, and its marks are the means around their 10% and 90% points. Its count includes its share of the bonds, so a formally empty shell has one too.", "Energies are from the Fermi level, and states are counted down to −12 eV, or −17 for Y 4d. A shell may have gaps between its marks, so its centre is a mean and needn't be a level. Weight in a distant band can pull a mark far out, and the centre too.", "Densities of states are of both spins, and are converged to about 5%, except beside narrow peaks and in dips. Those at the Fermi level are averaged over about 0.1 eV, so beside a steep edge they take in its tail.", "The rest of the states lies in shells that aren't named, such as most elements' outer s, or in no orbital, as between the atoms. Most metals' empty p shells aren't projected on, so their neighbours' counts and shares take in part of that weight.", "The empty d shell of Ca is projected on for the shares, and not for the counts.", "The d shells of Ca and Y are wide enough to take in part of the neighbours' states, so their weight in the filled states and at the Fermi level can be too high.", "These states are calculated without spin–orbit coupling, which would split Au 5d."], "values": {"filled_shells": {"Y 4d": {"electrons_per_atom": 2.2, "centre_eV": -2.0, "lower_mark_eV": -5.2, "upper_mark_eV": -0.2}, "Au 5d": {"electrons_per_atom": 9.7, "centre_eV": -5.0, "lower_mark_eV": -5.4, "upper_mark_eV": -4.4}}, "states_at_the_fermi_level_per_eV_per_atom": 0.71, "mean_states_per_eV_per_atom_in_ranges_from_the_fermi_level": {"−1.5 to 0 eV": 0.55, "−0.3 to 0 eV": 0.74, "0 to 0.3 eV": 0.66, "0 to 1.5 eV": 0.78}, "shares_at_the_fermi_level_percent": {"Y 4d": 46, "Ca 3d": 17, "Au 5d": 3, "the rest": 34}, "states_at_the_fermi_level_per_eV_per_atom_of_its_element": {"Ca 3d": 0.43, "Y 4d": 1.14, "Au 5d": 0.054}}, "structure": {"cell": {"a": 5.057, "c": 24.834}, "sites": [["Ca", "6c", 0, 0, 0.3733], ["Y", "6c", 0, 0, 0.123], ["Au", "3a", 0, 0, 0], ["Au", "6c", 0, 0, 0.2402]], "relaxed_in": "r²SCAN", "starting_structure": "a calculated one from the Alexandria database"}, "ground_state": {"method": "r²SCAN", "program": "our DFT code", "energy_above_hull_meV_per_atom": 97, "magnetic_order": "none"}, "notes_on_the_results": {"notes": ["Within 1.5 eV of the Fermi level the density of states, per eV and atom and averaged over about 0.1 eV, is highest (0.99) at +1.30 eV. Within 1.5 eV of the Fermi level it is lowest (0.25) at −1.35 eV."]}, "run_times": {"this_property": ["Our DFT code, r²SCAN single point with density of states, 2 runs (7 atoms, 8×8×8 k-mesh, 15×15×15 k-mesh for the density of states): 21 to 38 s each on 16 vCPUs (Intel Xeon).", "Of these, the runs added for the analysis of the shells (methods run: r²SCAN) used 5.6 vCPU-minutes.", "Of these, the runs added for the analysis of the Fermi level (methods run: r²SCAN) used 10 vCPU-minutes.", "A calculation may also rest on runs that weren't added for it."]}}